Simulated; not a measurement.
{"formula": "YMn2S4", "space_group": "P-1", "property": "magnetic ground state among collinear orders", "method": {"name": "r²SCAN", "program": "dft", "known_error": "On insulators without a U in our tests, it told rightly whether a magnet has a net moment or is an antiferromagnet in 124 of 135, missed measured ordered moments by 0.4 μB on average, and gave an order to 9 of 22 that really have none. Its competing phases and elements may have used any of our builds. Put on one zero, their energies agreed within 0.13 meV per atom in nine of ten, but about one magnetic run in fifty ended in another state."}, "notes": ["The moments are spins alone, and a site's is that within a sphere whose radius is about 0.4 of its atom's shortest bond.", "A label such as Mn2 counts that element's sites, in the structure's order."], "caution": "Some of these results are doubtful; see the notes after them.", "structure": {"cell": {"a": 7.371, "b": 7.604, "c": 12.951, "alpha": 87.54, "beta": 73.65, "gamma": 61.4}, "sites": [["Y", "1a", 0, 0, 0], ["Y", "1g", 0, 0.5, 0.5], ["Y", "2i", 0.4996, 0.249, 0.2499], ["Mn", "2i", 0.0005, 0.2506, 0.2493], ["Mn", "2i", 0.0001, 0.7491, 0.2513], ["Mn", "2i", 0.3711, 0.8142, 0.436], ["Mn", "2i", 0.3727, 0.3135, 0.9354], ["S", "2i", 0.216, 0.1421, 0.3727], ["S", "2i", 0.2183, 0.6424, 0.8724], ["S", "2i", 0.2223, 0.8743, 0.6316], ["S", "2i", 0.2231, 0.3722, 0.1308], ["S", "2i", 0.2374, 0.3657, 0.6386], ["S", "2i", 0.2367, 0.8671, 0.1392], ["S", "2i", 0.2435, 0.1279, 0.8585], ["S", "2i", 0.245, 0.626, 0.3578]], "relaxed_in": "r²SCAN", "starting_structure": "a calculated one from the Materials Project"}, "values": {"magnetic_order": "antiferromagnetic", "kind_of_order_is_decided_in_this_method": true, "net_moment_μB_per_formula_unit": 0.0, "site_moments_μB": {"Mn2": [3.73, -3.73], "Mn1": [3.78, -3.78], "Mn4": [4.17, -4.17], "Mn3": [4.17, -4.17], "S6": [0.07, -0.07], "S3": [0.07, -0.07], "S8": [0.05, -0.05]}, "list_of_orders": [{"order": "spins opposed in none of the Mn–Mn pairs at 3.77 Å, half at 4.37 Å and half at 4.48 Å", "energy_meV_per_magnetic_atom": -3.0}, {"order": "spins opposed in none of the Mn–Mn pairs at 3.77 Å, none at 4.37 Å and half at 4.48 Å", "energy_meV_per_magnetic_atom": -2.4}, {"order": "parallel spins", "energy_meV_per_magnetic_atom": 0}, {"order": "spins opposed in none of the Mn–Mn pairs at 3.77 Å, all at 4.37 Å and all at 4.48 Å", "energy_meV_per_magnetic_atom": 9.1}, {"order": "spins opposed in all of the Mn–Mn pairs at 3.77 Å, half at 4.37 Å and half at 4.48 Å", "energy_meV_per_magnetic_atom": 16.5}, {"order": "the ground state's order (spins opposed in half of the Mn–Mn pairs at 3.77 Å, 1/4 at 4.37 Å and 3/4 at 4.48 Å)", "energy_meV_per_magnetic_atom": 31}]}, "ground_state": {"method": "r²SCAN", "program": "dft", "energy_above_hull_meV_per_atom": 76}, "notes_on_the_results": {"notes": ["By their coarse meshes of k-points, the list's energies can be several meV off.", "The crystal's structure is within 0.1 Å of space group C2/c.", "The crystal's relaxation began in space group Imma with 14 atoms in the primitive cell, and didn't keep that symmetry.", "Another structure of this formula, one from the Materials Project in space group Imma, lies 9 meV per atom below the crystal.", "Spins are parallel out to 3.79 Å, and opposed in all of the Mn1–Mn2 pairs at 3.81 Å and in all of the Mn2–Mn3 pairs at 4.30 Å.", "This is the lowest state found from 14 collinear starts. The list's distances and energies, per Mn, are from rougher runs with fewer k-points, on the structure relaxed from parallel spins. With the two compared states relaxed and with the full k-points, this state lies 21 meV per Mn below parallel spins. The order that is lowest in the list ends 13.5 meV per Mn above this one. The list leaves out further states, from +11.1 up.", "This order ends lower than in the list, after a relaxation that strains the crystal by up to 3.8% and shifts atoms by up to 0.13 Å.", "Without a U, the gap in r²SCAN of a compound with moments on an open d shell can be several times too narrow."]}}